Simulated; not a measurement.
{"formula": "Sc3Mn2RhSi3", "space_group": "Amm2", "property": "orbital make-up of the electronic states", "method": {"name": "r²SCAN, with Löwdin's projections of the states", "program": "our DFT code", "known_error": "In our tests on 61 crystals, our DFT code and VASP agreed within 0.05 eV on a centre and 1 point on a share nine times in ten, but another choice of orbitals often changes a share by 10 to 60% of itself, and typically moves a centre by 0.1 eV, or by 0.3 for an early metal's d and 0.7 for a metal's p."}, "notes": ["Our DFT code projects the states on free atoms' orbitals, made orthogonal by Löwdin's method, and our own script averages over energy, so counts and shares are approximate.", "A shell's centre is the mean energy of the middle 80% of its filled states, over all its element's atoms, and its marks are the means around their 10% and 90% points. Its count includes its share of the bonds, so a formally empty shell has one too.", "Energies are from the Fermi level, and states are counted down to −12 eV, or −17 for Sc 3d and Si 3p. A shell may have gaps between its marks, so its centre is a mean and needn't be a level. Weight in a distant band can pull a mark far out, and the centre too.", "Densities of states are of both spins, and are converged to about 5%, except beside narrow peaks and in dips. Those at the Fermi level are averaged over about 0.1 eV, so beside a steep edge they take in its tail.", "The rest of the states lies in shells that aren't named, such as most elements' outer s, or in no orbital, as between the atoms. Most metals' empty p shells aren't projected on, so their neighbours' counts and shares take in part of that weight.", "The d shell of Sc is wide enough to take in part of the neighbours' states, so its weight in the filled states and at the Fermi level can be too high.", "The remaining notes are on the crystal's structure and ground state.", "r²SCAN can give a metal moments that are too large, or that the real one lacks, and can choose the wrong order."], "caution": "The crystal's structure or ground state is in some doubt; see the notes after the results.", "values": {"filled_shells": {"Sc 3d": {"electrons_per_atom": 1.9, "centre_eV": -2.18, "lower_mark_eV": -6.0, "upper_mark_eV": -0.5}, "Mn 3d": {"electrons_per_atom": 5.6, "centre_eV": -3.15, "lower_mark_eV": -4.6, "upper_mark_eV": -1.2}, "Rh 4d": {"electrons_per_atom": 8.4, "centre_eV": -3.02, "lower_mark_eV": -4.9, "upper_mark_eV": -1.2}, "Si 3p": {"electrons_per_atom": 3.4, "centre_eV": -3.06, "lower_mark_eV": -5.1, "upper_mark_eV": -1.1}}, "states_at_the_fermi_level_per_eV_per_atom": 0.45, "mean_states_per_eV_per_atom_in_ranges_from_the_fermi_level": {"−1.5 to 0 eV": 0.58, "−0.3 to 0 eV": 0.44, "0 to 0.3 eV": 0.54, "0 to 1.5 eV": 0.72}, "shares_at_the_fermi_level_percent": {"Sc 3d": 39, "Mn 3d": 30, "Si 3p": 12, "Rh 4d": 9, "the rest": 10}, "states_at_the_fermi_level_per_eV_per_atom_of_its_element": {"Sc 3d": 0.53, "Mn 3d": 0.61, "Rh 4d": 0.38, "Si 3p": 0.16}}, "structure": {"cell": {"a": 3.97, "b": 11.423, "c": 6.481}, "sites": [["Sc", "2a", 0, 0, 0], ["Sc", "4d", 0, 0.2117, 0.3531], ["Mn", "4e", 0.5, 0.1183, 0.6822], ["Rh", "2b", 0.5, 0, 0.3203], ["Si", "2a", 0, 0, 0.5537], ["Si", "4e", 0.5, 0.1649, 0.0676]], "relaxed_in": "r²SCAN", "starting_structure": "a calculated one from the Open Quantum Materials Database"}, "ground_state": {"method": "r²SCAN", "program": "our DFT code", "energy_above_hull_meV_per_atom": 3, "magnetic_order": "antiferromagnetic"}, "notes_on_the_results": {"notes": ["Within 1.5 eV of the Fermi level the density of states, per eV and atom and averaged over about 0.1 eV, is highest (0.93) at +0.60 eV. Within 1.5 eV of the Fermi level it is lowest (0.27) at −0.55 eV.", "The remaining notes are on the crystal's structure and ground state.", "In its magnetic order, a distortion shifts atoms by up to 0.02 Å, which is averaged out in the structure that is given."]}, "run_times": {"this_property": ["Our DFT code, r²SCAN single point with density of states (36 atoms, 81 k-points, 510-point k-mesh for the density of states, spin-polarised): 7.5 min on 16 vCPUs (AMD EPYC)."]}}